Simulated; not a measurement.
{"formula": "HfZr5Zn4", "space_group": "P4/mmm", "property": "optical response and colour of a metal", "method": {"name": "r²SCAN", "program": "dft", "known_error": "In our tests on 21 metals, its reflectance near 633 nm missed the measured one by 4 percentage points in the median, but by 19 to 28 in copper, TiN and AuAl₂, and in an earlier test by 38 in VN."}, "notes": ["The spectrum is that of independent particles, without local fields or spin–orbit coupling. The free electrons' damping isn't calculated, but taken as 0.1 eV. The transitions between bands are smeared by 0.1 eV, and their lifetimes, which would smooth peaks and dips, are left out.", "A reflectance is a flat surface's at normal incidence, and the colour is that of its mirror reflection in daylight. They and ε are means over polarisations. The film is free-standing and has that mean ε, and the sunlight is AM1.5G. The sphere is far smaller than the wavelength, and a value for a range is a mean over photon energy. The dip is the lowest clear local minimum from 390 to 750 nm, and its place is only rough.", "The lowest plasmon is taken as the first energy at which ε₁ rises through zero with an ε₂ under 2, or under 5 if that zero is sharp. The strongest peak of energy loss can lie far higher. Over 8 eV ε₁ often grazes zero, so the plasmon can be many eV wide, and another zero could have counted. Its energy hasn't been tested against measurement."], "values": {"unscreened_plasma_energy_of_free_electrons_eV": 2.76, "least_unscreened_plasma_energy_over_polarisations_eV": 1.25, "polarisation_of_plasmon_and_onset": "across c", "lowest_plasmon_eV": 15.85, "interband_onset_eV": null, "reflectance_percent": {"450 nm": 54, "550 nm": 55, "633 nm": 54, "650 nm": 53}, "permittivity_at_633_nm": {"ε1": 5.2, "ε2": 25}, "dip_in_reflectance": {"wavelength_nm": 720, "reflectance_percent": 51}, "interband_ε2": {"0.5 eV": 53, "0.75 eV": 51, "1 eV": 32, "1.25 eV": 24, "1.5 eV": 24, "2 eV": 25, "3 eV": 16, "5 eV": 8.5}, "colour_CIELAB": {"L*": 79, "a*": 0, "b*": 1, "C*": 1}, "sunlight_absorbed_by_an_opaque_piece_percent": 44, "daylight_through_a_10_nm_film_percent": 20, "width_of_hyperbolic_range_eV": 0.0, "absorption_of_a_small_sphere_in_water_um2_per_um3": {"400 to 700 nm": 13, "700 to 1350 nm": 5.3}, "mean_interband_ε2_from_800_to_2500_nm": 36}, "structure": {"cell": {"a": 3.293, "c": 17.824}, "sites": [["Hf", "1a", 0, 0, 0], ["Zr", "1d", 0.5, 0.5, 0.5], ["Zr", "2h", 0.5, 0.5, 0.118], ["Zr", "2h", 0.5, 0.5, 0.3103], ["Zn", "2g", 0, 0, 0.2155], ["Zn", "2g", 0, 0, 0.4055]], "relaxed_in": "r²SCAN", "starting_structure": "a calculated one from the Alexandria database"}, "ground_state": {"method": "r²SCAN", "program": "dft", "energy_above_hull_meV_per_atom": 19, "magnetic_order": "none"}, "notes_on_the_results": {"notes": ["The free electrons' plasma energy is 2.76 eV (3.3 across c and 1.3 along c). The plasmon is given for light polarised across c, where the crystal conducts best. That polarisation's ε₁ first rises through zero at 0.57 eV, but with an ε₂ of 45 that is too damped to count as a plasmon. The lowest zero that is sharp, or has little loss, is the plasmon at 15.85 eV.", "For light polarised across c, the ε₂ of the transitions between bands is already over 1 at 0.3 eV, the lowest energy that is looked at, so no onset is given. A clear window, in which it stays under 1 just above the plasmon, is looked for only where the plasmon lies under 5 eV.", "The absorption of a small sphere of it in water has no strong, clear peak between 0.5 and 5 eV, but rises to 58 μm² per μm³ by 5 eV. The sphere's plasmon needs ε₁ near −3.5 and a small ε₂.", "From 0.3 eV, the lowest energy that is looked at, to 0.56 eV, ε₁ is negative for one polarisation and positive for another, and that is the widest of several such stretches. But to count as hyperbolic it has to be larger in size than ε₂ in both, and no such range is 0.05 eV wide. Within that stretch it comes nearest at 0.30 eV, where ε is −89 + 100i across c and 48 + 105i along c."]}, "run_times": {"this_property": ["r²SCAN single point with independent-particle optics (10 atoms, 507 k-points, 87 empty bands, k·p interpolation between the k-points): 31 min on 4 vCPUs (AMD EPYC)."]}}